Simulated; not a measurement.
{"formula": "K3ZnF5", "space_group": "I4/mcm", "property": "effective masses", "method": {"name": "r²SCAN without spin–orbit coupling or phonons, as the bare bands' conductivity masses, averaged over each edge's carriers at 300 K", "program": "The DFT code and BoltzTraP2 26.3.1", "known_error": "We have no test on bands as narrow as its holes', whose masses depend strongly on the functional, and whose real carriers often hop as small polarons, while in our tests the electrons' masses of 12 semiconductors were 8% off HSE06's."}, "notes": ["A carrier's mass is the harmonic mean over directions.", "The distance to the next band is the least at one k-point, among the states within 0.1 eV of the edge.", "Values are capped at 50 mₑ. A heavier mass is only rough, and the interpolation's noise can make it far too light.", "The remaining notes are on the crystal's structure and ground state.", "The gap of a halide in r²SCAN is typically 25 to 35% too narrow, by our tests."], "structure": {"cell": {"a": 7.058, "c": 11.988}, "sites": [["K", "4a", 0, 0, 0.25], ["K", "8h", 0.1706, 0.6706, 0], ["Zn", "4b", 0, 0.5, 0.25], ["F", "4c", 0, 0, 0], ["F", "16l", 0.1471, 0.6471, 0.3485]], "relaxed_in": "r²SCAN", "starting_structure": "a calculated one from the Alexandria database"}, "values": {"electron_mass_mₑ": 0.63, "electron_density_of_states_mass_mₑ": 0.63, "effective_density_of_conduction_states_at_300_K_per_cm3": 1.2e+19, "conduction_bottom_at": "Γ", "distance_to_the_next_conduction_band_eV": 1.85, "hole_mass_mₑ": 7.1, "hole_masses_by_direction_mₑ": {"in the ab plane": 4.8, "along c": "over 50"}, "hole_density_of_states_mass_mₑ": 23, "effective_density_of_valence_states_at_300_K_per_cm3": 2.8e+21, "valence_top_at": "Γ", "distance_to_the_next_valence_band_eV": 0.0}, "ground_state": {"method": "r²SCAN", "program": "dft", "energy_above_hull_meV_per_atom": 63, "magnetic_order": "none"}, "notes_on_the_results": {"notes": ["Holes, whose edge lies at Γ: 4.83 mₑ in the ab plane and 160 along c, with a harmonic mean of 7.13. Their density-of-states mass, with all bands and valleys, is 23.3 mₑ. Two bands meet at the edge, to within 5 meV."]}, "run_times": {"this_property": ["r²SCAN single point with band energies, 2 runs (18 atoms, 32 k-points): 7 s (bands at 1 k-point) and 13 s (bands at 27 k-points) on 4 vCPUs (Intel Xeon).", "r²SCAN single point with band energies, 4 runs (18 atoms, 32 k-points): from 9 s (bands at 150 k-points) to 41 s (bands at 320 k-points) on 16 vCPUs, summing to 98 s.", "BoltzTraP2, band interpolation and Boltzmann transport (18 atoms, 7 bands, 408 irreducible k-points): 8 s on 4 vCPUs (AMD EPYC).", "Together these used 28 vCPU-minutes."]}}